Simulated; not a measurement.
{"series": "dissociative adsorption, as the reaction changes (crystal: Si; face: (001)-2×1 with rebonded SB steps; cover of the other sites: H; at the two atoms of the upper terrace's last dimer (bare Si and bare Si))", "what_changes": "the reaction", "about": "These values are gathered from the members' own records, and the series may have further members that aren't given here. A pair of members is compared in the methods that have both. The methods disagree on it if two put it in opposite orders, each by more than any stated margin, and it's otherwise too close to tell if one is within that margin. Signs are counted likewise. A percentage is null where the mean size is within the margin. Agreement between methods doesn't show that they're right.", "quantities": [{"quantity": "the barrier from the lowest earlier minimum on the surface to the saddle, in eV"}, {"quantity": "the largest rise on the whole way from the reactants to the products, any desorption included, in eV"}, {"quantity": "the saddle's energy from the gas, in eV"}, {"quantity": "the adsorption energy, in eV", "methods_and_checks": ["Plane-wave PAW DFT on slabs in the DFT code, with no zero-point terms. A learned potential proposed the structures, r²SCAN+rVV10 converged them, and any other method is a single point on those. This sort of step missed our check against measurements. Against 3 measured activation energies of hydrides' and HCl's sticking on Si(001) and Ge(001), with zero-point terms added and the lowest of our mechanisms for each, r²SCAN+rVV10 was off by 0.33 eV on average (98% of their mean size), and too low in each. On the same structures the error was 0.26 eV (77%) in HSE06-D3(BJ), 0.21 eV (62%) in rev-vdW-DF2, 0.19 eV (57%) in RPBE. An apparent activation energy of sticking is only a rough measure of the saddle's energy from the gas. RPBE has no dispersion term, so can put a state that dispersion binds, as it does a large adsorbed molecule, far too high. The methods' agreement is therefore also counted without it. A value “on a cluster” is a hybrid's on the slab, corrected to the named method on a cluster that is cut from it, and so isn't independent of that hybrid's."], "members": [{"member": "AsH₂C(CH₃)₃(g) → AsHC(CH₃)₃* + H*", "r²SCAN+rVV10": -1.18, "HSE06-D3(BJ)": -1.4, "rev-vdW-DF2": -1.08, "RPBE": -0.39, "ωB97M-V on a cluster": -1.31}, {"member": "AsH₃(g) → AsH₂* + H*", "r²SCAN+rVV10": -0.64, "CCSD(T) on a cluster": -0.56, "HSE06-D3(BJ)": -0.81, "rev-vdW-DF2": -0.57, "RPBE": -0.26, "ωB97M-V on a cluster": -0.73}, {"member": "BCl₃(g) → BCl₂* + Cl*", "note": "Its own record lists a doubt. In one of its states a bare dimer is flat, and the methods disagree on what that costs.", "r²SCAN+rVV10": -0.32, "HSE06-D3(BJ)": -0.42, "rev-vdW-DF2": -0.29, "RPBE": 0.27}, {"member": "BH₃(g) → BH₂* + H*", "note": "Its own record lists a doubt. In its lowest product a fragment is also bonded to a further atom of the surface, and other members may have missed such a form.", "r²SCAN+rVV10": -2.24, "CCSD(T) on a cluster": -1.9, "HSE06-D3(BJ)": -2.21, "rev-vdW-DF2": -2.03, "RPBE": -1.8, "ωB97M-V on a cluster": -2.12}, {"member": "Ga(CH₃)₃(g) → Ga(CH₃)₂* + CH₃*", "note": "Its own record lists a doubt. In one of its states a bare dimer is flat, and the methods disagree on what that costs.", "r²SCAN+rVV10": -0.72, "HSE06-D3(BJ)": -0.76, "rev-vdW-DF2": -0.68, "RPBE": -0.11, "ωB97M-V on a cluster": -0.68}, {"member": "GaCl₃(g) → GaCl₂* + Cl*", "r²SCAN+rVV10": -1.67, "HSE06-D3(BJ)": -1.78, "rev-vdW-DF2": -1.58, "RPBE": -0.81, "ωB97M-V on a cluster": -1.76}, {"member": "GeCl₄(g) → GeCl₃* + Cl*", "r²SCAN+rVV10": -0.36, "HSE06-D3(BJ)": -0.52, "rev-vdW-DF2": -0.37, "RPBE": 0.26, "ωB97M-V on a cluster": -0.48}, {"member": "GeH₄(g) → GeH₃* + H*", "r²SCAN+rVV10": -0.2, "CCSD(T) on a cluster": -0.08, "HSE06-D3(BJ)": -0.29, "rev-vdW-DF2": -0.22, "RPBE": 0.06, "ωB97M-V on a cluster": -0.25}, {"member": "Ge₂H₆(g) → GeH₃* + GeH₃*", "note": "Its own record lists a doubt.", "r²SCAN+rVV10": -0.38, "HSE06-D3(BJ)": -0.54, "rev-vdW-DF2": -0.39, "RPBE": 0.09, "ωB97M-V on a cluster": -0.49}, {"member": "Ge₂H₆(g) → Ge₂H₅* + H*", "r²SCAN+rVV10": -0.38, "HSE06-D3(BJ)": -0.54, "rev-vdW-DF2": -0.39, "RPBE": 0.09, "ωB97M-V on a cluster": -0.49}, {"member": "H₂O(g) → OH* + H*", "r²SCAN+rVV10": -0.65, "CCSD(T) on a cluster": -0.49, "HSE06-D3(BJ)": -0.62, "rev-vdW-DF2": -0.59, "RPBE": -0.32, "ωB97M-V on a cluster": -0.73}, {"member": "NH₃(g) → NH₂* + H*", "r²SCAN+rVV10": -1.24, "CCSD(T) on a cluster": -1.13, "HSE06-D3(BJ)": -1.25, "rev-vdW-DF2": -1.15, "RPBE": -0.84, "ωB97M-V on a cluster": -1.32}, {"member": "PH₃(g) → PH₂* + H*", "r²SCAN+rVV10": -0.92, "CCSD(T) on a cluster": -0.79, "HSE06-D3(BJ)": -1.03, "rev-vdW-DF2": -0.84, "RPBE": -0.53, "ωB97M-V on a cluster": -0.94}, {"member": "SbH₃(g) → SbH₂* + H*", "note": "Its own record lists a doubt.", "r²SCAN+rVV10": -0.33, "CCSD(T) on a cluster": -0.23, "HSE06-D3(BJ)": -0.46, "rev-vdW-DF2": -0.36, "RPBE": 0.03, "ωB97M-V on a cluster": -0.36}, {"member": "SiCl₄(g) → SiCl₃* + Cl*", "note": "Its own record lists a doubt.", "r²SCAN+rVV10": -0.38, "HSE06-D3(BJ)": -0.55, "rev-vdW-DF2": -0.4, "RPBE": 0.24, "ωB97M-V on a cluster": -0.52}, {"member": "SiHCl₃(g) → SiCl₃* + H*", "r²SCAN+rVV10": -0.34, "HSE06-D3(BJ)": -0.5, "rev-vdW-DF2": -0.34, "RPBE": 0.25}, {"member": "SiHCl₃(g) → SiHCl₂* + Cl*", "note": "Its own record lists a doubt. In one of its states a bare dimer is flat, and the methods disagree on what that costs.", "r²SCAN+rVV10": -0.34, "HSE06-D3(BJ)": -0.5, "rev-vdW-DF2": -0.32, "RPBE": 0.26}, {"member": "SiH₂Cl₂(g) → SiHCl₂* + H*", "r²SCAN+rVV10": -0.32, "CCSD(T) on a cluster": -0.39, "HSE06-D3(BJ)": -0.46, "rev-vdW-DF2": -0.32, "RPBE": 0.21, "ωB97M-V on a cluster": -0.41}, {"member": "SiH₂Cl₂(g) → SiH₂Cl* + Cl*", "r²SCAN+rVV10": -0.3, "CCSD(T) on a cluster": -0.31, "HSE06-D3(BJ)": -0.44, "rev-vdW-DF2": -0.32, "RPBE": 0.12, "ωB97M-V on a cluster": -0.41}, {"member": "SiH₃CH₃(g) → SiH₂CH₃* + H*", "r²SCAN+rVV10": -0.33, "CCSD(T) on a cluster": -0.2, "HSE06-D3(BJ)": -0.42, "rev-vdW-DF2": -0.33, "RPBE": 0.06, "ωB97M-V on a cluster": -0.4}, {"member": "SiH₃CH₃(g) → SiH₃* + CH₃*", "note": "Its own record lists a doubt. In one of its states a bare dimer is flat, and the methods disagree on what that costs.", "r²SCAN+rVV10": -0.33, "CCSD(T) on a cluster": -0.23, "HSE06-D3(BJ)": -0.44, "rev-vdW-DF2": -0.34, "RPBE": 0.15, "ωB97M-V on a cluster": -0.42}, {"member": "SiH₃Cl(g) → SiH₂Cl* + H*", "r²SCAN+rVV10": -0.29, "CCSD(T) on a cluster": -0.14, "HSE06-D3(BJ)": -0.41, "rev-vdW-DF2": -0.29, "RPBE": 0.04, "ωB97M-V on a cluster": -0.34}, {"member": "SiH₃Cl(g) → SiH₃* + Cl*", "r²SCAN+rVV10": -0.28, "CCSD(T) on a cluster": -0.26, "HSE06-D3(BJ)": -0.4, "rev-vdW-DF2": -0.31, "RPBE": 0.09, "ωB97M-V on a cluster": -0.4}, {"member": "SiH₄(g) → SiH₃* + H*", "r²SCAN+rVV10": -0.23, "CCSD(T) on a cluster": -0.28, "HSE06-D3(BJ)": -0.34, "rev-vdW-DF2": -0.24, "RPBE": 0.17, "ωB97M-V on a cluster": -0.31}, {"member": "Si₂H₆(g) → SiH₃* + SiH₃*", "r²SCAN+rVV10": -0.34, "CCSD(T) on a cluster": -0.25, "HSE06-D3(BJ)": -0.51, "rev-vdW-DF2": -0.35, "RPBE": 0.11, "ωB97M-V on a cluster": -0.46}, {"member": "Si₂H₆(g) → Si₂H₅* + H*", "note": "Its own record lists a doubt. In one of its states a bare dimer is flat, and the methods disagree on what that costs.", "r²SCAN+rVV10": -0.36, "HSE06-D3(BJ)": -0.55, "rev-vdW-DF2": -0.37, "RPBE": 0.31}, {"member": "Si₃H₈(g) → SiH(SiH₃)₂* + H*", "r²SCAN+rVV10": -0.45, "CCSD(T) on a cluster": -0.47, "HSE06-D3(BJ)": -0.7, "rev-vdW-DF2": -0.52, "RPBE": 0.34, "ωB97M-V on a cluster": -0.6}, {"member": "Si₃H₈(g) → Si₂H₅* + SiH₃*", "r²SCAN+rVV10": -0.45, "HSE06-D3(BJ)": -0.7, "rev-vdW-DF2": -0.52, "RPBE": 0.34}, {"member": "SnH₄(g) → SnH₃* + H*", "r²SCAN+rVV10": -0.38, "CCSD(T) on a cluster": -0.29, "HSE06-D3(BJ)": -0.5, "rev-vdW-DF2": -0.38, "RPBE": 0.02, "ωB97M-V on a cluster": -0.45}], "agreement": {"margin": 0.03, "all methods but RPBE and ωB97M-V on a cluster and CCSD(T) on a cluster": {"on_each_member's_sign": {"agree": 29, "disagree": 0}, "on_each_pair's_order": {"agree": 314, "disagree": 5, "too_close_to_tell": 87}}, "all methods": {"on_each_member's_sign": {"agree": 8, "disagree": 19, "too_close_to_tell": 2}, "on_each_pair's_order": {"agree": 203, "disagree": 135, "too_close_to_tell": 68}}, "HSE06-D3(BJ) against r²SCAN+rVV10": {"on_each_member's_sign": {"agree": 29, "disagree": 0}, "on_each_pair's_order": {"agree": 325, "disagree": 4, "too_close_to_tell": 77}, "mean_difference": -0.128, "mean_absolute_difference_as_percent_of_the_mean_size": 23.4, "mean_absolute_difference_in_changes_between_members_as_percent_of_their_mean_size": 17.8}, "rev-vdW-DF2 against r²SCAN+rVV10": {"on_each_member's_sign": {"agree": 29, "disagree": 0}, "on_each_pair's_order": {"agree": 324, "disagree": 0, "too_close_to_tell": 82}, "mean_difference": 0.0159, "mean_absolute_difference_as_percent_of_the_mean_size": 6.9, "mean_absolute_difference_in_changes_between_members_as_percent_of_their_mean_size": 14.3}, "RPBE against r²SCAN+rVV10": {"on_each_member's_sign": {"agree": 8, "disagree": 19, "too_close_to_tell": 2}, "on_each_pair's_order": {"agree": 221, "disagree": 87, "too_close_to_tell": 98}, "mean_difference": 0.51, "mean_absolute_difference_as_percent_of_the_mean_size": 90.5, "mean_absolute_difference_in_changes_between_members_as_percent_of_their_mean_size": 43.0}, "ωB97M-V on a cluster against r²SCAN+rVV10": {"on_each_member's_sign": {"agree": 24, "disagree": 0}, "on_each_pair's_order": {"agree": 229, "disagree": 3, "too_close_to_tell": 44}, "mean_difference": -0.0767, "mean_absolute_difference_as_percent_of_the_mean_size": 14.9, "mean_absolute_difference_in_changes_between_members_as_percent_of_their_mean_size": 12.6}, "CCSD(T) on a cluster against r²SCAN+rVV10": {"on_each_member's_sign": {"agree": 17, "disagree": 0}, "on_each_pair's_order": {"agree": 99, "disagree": 7, "too_close_to_tell": 30}, "mean_difference": 0.0865, "mean_absolute_difference_as_percent_of_the_mean_size": 18.7, "mean_absolute_difference_in_changes_between_members_as_percent_of_their_mean_size": 22.9}}}, {"quantity": "the reaction energy, in eV", "methods_and_checks": ["Plane-wave PAW DFT on slabs in the DFT code, with no zero-point terms. A learned potential proposed the structures, r²SCAN+rVV10 converged them, and any other method is a single point on those. This sort of step missed our check against measurements. Against 3 measured activation energies of hydrides' and HCl's sticking on Si(001) and Ge(001), with zero-point terms added and the lowest of our mechanisms for each, r²SCAN+rVV10 was off by 0.33 eV on average (98% of their mean size), and too low in each. On the same structures the error was 0.26 eV (77%) in HSE06-D3(BJ), 0.21 eV (62%) in rev-vdW-DF2, 0.19 eV (57%) in RPBE. An apparent activation energy of sticking is only a rough measure of the saddle's energy from the gas. RPBE has no dispersion term, so can put a state that dispersion binds, as it does a large adsorbed molecule, far too high. The methods' agreement is therefore also counted without it. A value “on a cluster” is a hybrid's on the slab, corrected to the named method on a cluster that is cut from it, and so isn't independent of that hybrid's."], "members": [{"member": "AsH₂C(CH₃)₃(g) → AsHC(CH₃)₃* + H*", "r²SCAN+rVV10": -2.71, "HSE06-D3(BJ)": -2.84, "rev-vdW-DF2": -2.52, "RPBE": -1.79}, {"member": "AsH₃(g) → AsH₂* + H*", "r²SCAN+rVV10": -2.48, "CCSD(T) on a cluster": -2.44, "HSE06-D3(BJ)": -2.57, "rev-vdW-DF2": -2.29, "RPBE": -2.0, "ωB97M-V on a cluster": -2.61}, {"member": "BCl₃(g) → BCl₂* + Cl*", "note": "Its own record lists a doubt. In one of its states a bare dimer is flat, and the methods disagree on what that costs.", "r²SCAN+rVV10": -2.34, "HSE06-D3(BJ)": -2.42, "rev-vdW-DF2": -2.18, "RPBE": -1.69, "ωB97M-V on a cluster": -2.48}, {"member": "BH₃(g) → BH₂* + H*", "note": "Its own record lists a doubt. In its lowest product a fragment is also bonded to a further atom of the surface, and other members may have missed such a form.", "r²SCAN+rVV10": -2.64, "HSE06-D3(BJ)": -2.65, "rev-vdW-DF2": -2.46, "RPBE": -2.15}, {"member": "Ga(CH₃)₃(g) → Ga(CH₃)₂* + CH₃*", "note": "Its own record lists a doubt. In one of its states a bare dimer is flat, and the methods disagree on what that costs.", "r²SCAN+rVV10": -2.76, "HSE06-D3(BJ)": -2.87, "rev-vdW-DF2": -2.59, "RPBE": -2.05, "ωB97M-V on a cluster": -2.87}, {"member": "GaCl₃(g) → GaCl₂* + Cl*", "r²SCAN+rVV10": -2.75, "HSE06-D3(BJ)": -2.87, "rev-vdW-DF2": -2.6, "RPBE": -2.08, "ωB97M-V on a cluster": -2.91}, {"member": "GeCl₄(g) → GeCl₃* + Cl*", "r²SCAN+rVV10": -3.18, "HSE06-D3(BJ)": -3.38, "rev-vdW-DF2": -3.07, "RPBE": -2.26, "ωB97M-V on a cluster": -3.39}, {"member": "GeH₄(g) → GeH₃* + H*", "r²SCAN+rVV10": -2.38, "CCSD(T) on a cluster": -2.34, "HSE06-D3(BJ)": -2.47, "rev-vdW-DF2": -2.2, "RPBE": -1.91, "ωB97M-V on a cluster": -2.5}, {"member": "Ge₂H₆(g) → GeH₃* + GeH₃*", "note": "Its own record lists a doubt.", "r²SCAN+rVV10": -2.52, "HSE06-D3(BJ)": -2.72, "rev-vdW-DF2": -2.35, "RPBE": -1.86}, {"member": "Ge₂H₆(g) → Ge₂H₅* + H*", "r²SCAN+rVV10": -2.56, "HSE06-D3(BJ)": -2.72, "rev-vdW-DF2": -2.39, "RPBE": -1.85, "ωB97M-V on a cluster": -2.74}, {"member": "H₂O(g) → OH* + H*", "r²SCAN+rVV10": -2.71, "CCSD(T) on a cluster": -2.56, "HSE06-D3(BJ)": -2.56, "rev-vdW-DF2": -2.47, "RPBE": -2.22, "ωB97M-V on a cluster": -2.79}, {"member": "NH₃(g) → NH₂* + H*", "r²SCAN+rVV10": -2.33, "CCSD(T) on a cluster": -2.22, "HSE06-D3(BJ)": -2.25, "rev-vdW-DF2": -2.12, "RPBE": -1.82, "ωB97M-V on a cluster": -2.44}, {"member": "PH₃(g) → PH₂* + H*", "r²SCAN+rVV10": -2.35, "CCSD(T) on a cluster": -2.27, "HSE06-D3(BJ)": -2.4, "rev-vdW-DF2": -2.16, "RPBE": -1.88, "ωB97M-V on a cluster": -2.44}, {"member": "SbH₃(g) → SbH₂* + H*", "note": "Its own record lists a doubt.", "r²SCAN+rVV10": -2.62, "CCSD(T) on a cluster": -2.62, "HSE06-D3(BJ)": -2.75, "rev-vdW-DF2": -2.42, "RPBE": -2.11, "ωB97M-V on a cluster": -2.76}, {"member": "SiCl₄(g) → SiCl₃* + Cl*", "note": "Its own record lists a doubt.", "r²SCAN+rVV10": -2.45, "HSE06-D3(BJ)": -2.67, "rev-vdW-DF2": -2.34, "RPBE": -1.65, "ωB97M-V on a cluster": -2.63}, {"member": "SiHCl₃(g) → SiCl₃* + H*", "r²SCAN+rVV10": -2.44, "HSE06-D3(BJ)": -2.6, "rev-vdW-DF2": -2.28, "RPBE": -1.65, "ωB97M-V on a cluster": -2.59}, {"member": "SiHCl₃(g) → SiHCl₂* + Cl*", "note": "Its own record lists a doubt. In one of its states a bare dimer is flat, and the methods disagree on what that costs.", "r²SCAN+rVV10": -2.33, "HSE06-D3(BJ)": -2.53, "rev-vdW-DF2": -2.22, "RPBE": -1.68, "ωB97M-V on a cluster": -2.49}, {"member": "SiH₂Cl₂(g) → SiHCl₂* + H*", "r²SCAN+rVV10": -2.38, "CCSD(T) on a cluster": -2.32, "HSE06-D3(BJ)": -2.51, "rev-vdW-DF2": -2.21, "RPBE": -1.77, "ωB97M-V on a cluster": -2.5}, {"member": "SiH₂Cl₂(g) → SiH₂Cl* + Cl*", "r²SCAN+rVV10": -2.29, "CCSD(T) on a cluster": -2.24, "HSE06-D3(BJ)": -2.45, "rev-vdW-DF2": -2.15, "RPBE": -1.68, "ωB97M-V on a cluster": -2.42}, {"member": "SiH₃CH₃(g) → SiH₂CH₃* + H*", "r²SCAN+rVV10": -2.29, "CCSD(T) on a cluster": -2.22, "HSE06-D3(BJ)": -2.39, "rev-vdW-DF2": -2.11, "RPBE": -1.77, "ωB97M-V on a cluster": -2.38}, {"member": "SiH₃CH₃(g) → SiH₃* + CH₃*", "note": "Its own record lists a doubt. In one of its states a bare dimer is flat, and the methods disagree on what that costs.", "r²SCAN+rVV10": -2.28, "CCSD(T) on a cluster": -2.23, "HSE06-D3(BJ)": -2.4, "rev-vdW-DF2": -2.12, "RPBE": -1.73, "ωB97M-V on a cluster": -2.38}, {"member": "SiH₃Cl(g) → SiH₂Cl* + H*", "r²SCAN+rVV10": -2.32, "CCSD(T) on a cluster": -2.25, "HSE06-D3(BJ)": -2.42, "rev-vdW-DF2": -2.14, "RPBE": -1.76, "ωB97M-V on a cluster": -2.41}, {"member": "SiH₃Cl(g) → SiH₃* + Cl*", "r²SCAN+rVV10": -2.33, "CCSD(T) on a cluster": -2.25, "HSE06-D3(BJ)": -2.45, "rev-vdW-DF2": -2.18, "RPBE": -1.8, "ωB97M-V on a cluster": -2.43}, {"member": "SiH₄(g) → SiH₃* + H*", "r²SCAN+rVV10": -2.25, "CCSD(T) on a cluster": -2.17, "HSE06-D3(BJ)": -2.34, "rev-vdW-DF2": -2.07, "RPBE": -1.81, "ωB97M-V on a cluster": -2.33}, {"member": "Si₂H₆(g) → SiH₃* + SiH₃*", "r²SCAN+rVV10": -2.53, "CCSD(T) on a cluster": -2.54, "HSE06-D3(BJ)": -2.71, "rev-vdW-DF2": -2.38, "RPBE": -1.89, "ωB97M-V on a cluster": -2.68}, {"member": "Si₂H₆(g) → Si₂H₅* + H*", "note": "Its own record lists a doubt. In one of its states a bare dimer is flat, and the methods disagree on what that costs.", "r²SCAN+rVV10": -2.38, "CCSD(T) on a cluster": -2.37, "HSE06-D3(BJ)": -2.54, "rev-vdW-DF2": -2.21, "RPBE": -1.67, "ωB97M-V on a cluster": -2.52}, {"member": "Si₃H₈(g) → SiH(SiH₃)₂* + H*", "r²SCAN+rVV10": -2.57, "HSE06-D3(BJ)": -2.77, "rev-vdW-DF2": -2.41, "RPBE": -1.75}, {"member": "Si₃H₈(g) → Si₂H₅* + SiH₃*", "r²SCAN+rVV10": -2.61, "CCSD(T) on a cluster": -2.68, "HSE06-D3(BJ)": -2.86, "rev-vdW-DF2": -2.47, "RPBE": -1.73, "ωB97M-V on a cluster": -2.81}, {"member": "SnCl₄(g) → SnCl₃* + Cl*", "note": "Its own record lists a doubt. In one of its states a bare dimer is flat, and the methods disagree on what that costs.", "r²SCAN+rVV10": -3.25, "HSE06-D3(BJ)": -3.49, "rev-vdW-DF2": -3.13, "RPBE": -2.3}, {"member": "SnH₄(g) → SnH₃* + H*", "r²SCAN+rVV10": -2.56, "CCSD(T) on a cluster": -2.55, "HSE06-D3(BJ)": -2.67, "rev-vdW-DF2": -2.36, "RPBE": -2.06, "ωB97M-V on a cluster": -2.69}], "agreement": {"margin": 0.03, "all methods but RPBE and CCSD(T) on a cluster and ωB97M-V on a cluster": {"on_each_member's_sign": {"agree": 30, "disagree": 0}, "on_each_pair's_order": {"agree": 339, "disagree": 22, "too_close_to_tell": 74}}, "all methods": {"on_each_member's_sign": {"agree": 30, "disagree": 0}, "on_each_pair's_order": {"agree": 233, "disagree": 125, "too_close_to_tell": 77}}, "HSE06-D3(BJ) against r²SCAN+rVV10": {"on_each_member's_sign": {"agree": 30, "disagree": 0}, "on_each_pair's_order": {"agree": 346, "disagree": 21, "too_close_to_tell": 68}, "mean_difference": -0.123, "mean_absolute_difference_as_percent_of_the_mean_size": 5.5, "mean_absolute_difference_in_changes_between_members_as_percent_of_their_mean_size": 35.4}, "rev-vdW-DF2 against r²SCAN+rVV10": {"on_each_member's_sign": {"agree": 30, "disagree": 0}, "on_each_pair's_order": {"agree": 370, "disagree": 0, "too_close_to_tell": 65}, "mean_difference": 0.166, "mean_absolute_difference_as_percent_of_the_mean_size": 6.6, "mean_absolute_difference_in_changes_between_members_as_percent_of_their_mean_size": 13.3}, "RPBE against r²SCAN+rVV10": {"on_each_member's_sign": {"agree": 30, "disagree": 0}, "on_each_pair's_order": {"agree": 279, "disagree": 76, "too_close_to_tell": 80}, "mean_difference": 0.641, "mean_absolute_difference_as_percent_of_the_mean_size": 25.4, "mean_absolute_difference_in_changes_between_members_as_percent_of_their_mean_size": 68.3}, "ωB97M-V on a cluster against r²SCAN+rVV10": {"on_each_member's_sign": {"agree": 25, "disagree": 0}, "on_each_pair's_order": {"agree": 253, "disagree": 0, "too_close_to_tell": 47}, "mean_difference": -0.132, "mean_absolute_difference_as_percent_of_the_mean_size": 5.3, "mean_absolute_difference_in_changes_between_members_as_percent_of_their_mean_size": 19.0}, "CCSD(T) on a cluster against r²SCAN+rVV10": {"on_each_member's_sign": {"agree": 17, "disagree": 0}, "on_each_pair's_order": {"agree": 104, "disagree": 2, "too_close_to_tell": 30}, "mean_difference": 0.0482, "mean_absolute_difference_as_percent_of_the_mean_size": 2.4, "mean_absolute_difference_in_changes_between_members_as_percent_of_their_mean_size": 36.0}}}]}